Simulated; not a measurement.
{"film": "amorphous In–Al–Zn oxide (In:Al:Zn = 3:1:2)", "defect": "a proton", "series": "Protons in whole cells of amorphous oxides, from film to film", "method": "Plane-wave PAW DFT in our DFT code, at the one k-point (¼, ¼, ¼) and at the film's own fixed lattice. r²SCAN found the structures, with the middle of a smooth cutoff at 330 eV in the searches and then at 540 eV. HSE06, DD-PBE0 and HISS are single points at those structures, at 510 eV. DD-PBE0 has 1/ε∞ = 0.274 of exact exchange, by the film's calculated ε∞, and HISS is a double range-separated hybrid. An even number of electrons was relaxed without spin, and then tested for a lower magnetic state in r²SCAN, but not in the hybrids. \"HSE06, relaxed\" has each structure converged again in HSE06. The search alone was at the k-point (½, ½, ½). A site is named by the metals about its O in the perfect film. The proton was relaxed from three starts on every O, and from more on the lower ones, with no anneal of the film. The hydride was relaxed in holes throughout the cell, and again about the lowest. A minimum or a hop wasn't kept if its atoms that move over 0.5 Å are 20 or more, and form a chain across the cell, and so join their own images. A glass can relax for good when it's disturbed. So at low or limiting minima the defect was undone and the film relaxed, and any gain of over 0.05 eV was added back there, and at each minimum that is nearer to that film than to the first. That test can miss a gain, so a low site may still owe some of its depth to one. It can also find a gain that a form hadn't taken, which puts that form too high. At −1, H was also searched throughout the cell as a hydroxyl beside two electrons that metals trap, mostly by drawing two metals together as the O between them made way, or by making room for a lone pair on any Sn, Sb or Ge. That search was at (¼, ¼, ¼), and passed over any form whose undoing left the glass itself lower. Each such form has its own correction for images. It had no hops, so how fast it arises is unknown. Hops between those minima were then tried in rounds, the likeliest to carry the flow first, by nudged elastic bands or from guessed saddles, and each saddle was converged and relaxed down both sides. It gets the lesser of their gains, and lies no lower than either. A converged elastic band also joins its own ends, at its top, and a low one that failed to was run longer, with twice the images. A band can step over a narrow saddle or a gain, or pass through a minimum or a hop that spans the cell, and so may join its ends too low. The search paired only minima whose O lie within 3.5 Å in the perfect film, and tried at most two hops between two O. But the film can shift two O together, so a last stage also allowed pairs whose O lie further apart, and any hop that was guessed to be low. It tried those that were likely to lower the way across, in up to six rounds. The long-range barrier is the top of the lowest way that was found from a site to its own periodic image, over the cell's lowest site, without the zero-point energy. The diffusivity D is that of one defect in equilibrium on the whole periodic network, as the mean of three axes. The search aims at the lowest way in any direction, so D is often that of one channel, which repeats from cell to cell. Rates are from harmonic transition-state theory with quantum modes and no thermal expansion, times Skodje and Truhlar's tunnelling factor for a parabolic barrier. A prefactor is one saddle's rate divided by exp(−barrier/kT), so it includes the zero-point energy, which the barrier leaves out. Every method's rate has r²SCAN's prefactor, in which any other mode within 15 cm⁻¹ of zero counts as 15. The modes are the whole cell's, at the search's settings. A site's share of the time includes its vibrations' free energy, and a rate from the lowest site counts only for that site's share. Only the sites and saddles that matter most were converged at 540 eV, and have their own hybrids and modes. The rest keep the search's energies, moved as those moved on average, though a hybrid can reorder them by a few tenths of an eV. A step's free energy is never taken as lower than that of either end. Where unconverged minima more than halved D in that way, the weightiest were converged too. A missed hop would make D too low, and a missed deeper site too high. A real film also has rarer and deeper sites than one cell, and other defects that trap, so fewer defects should move more slowly there. A formation energy has the Fermi level at the same method's conduction edge, with the atoms at rest, counts O from ½O₂ and H from ½H₂, and has Kumagai and Oba's correction for a charge's images, as the mean over the cell's converged structures at that charge. The level is the Fermi level at which the lowest forms that were found at the two charges tie, wherever they lie in the cell. It's counted from that edge, so one in the gap is negative. D at the edge is for the Fermi level at the conduction edge, if the proton freely becomes the cell's lowest hydride or, where that was searched, its lowest hydroxyl beside two trapped electrons, which are assumed not to move. It counts H's own three modes in each. A hydride can in fact hop, which may raise it by several decades where the (+1/−1) level is in the gap, while a lower form at −1 would lower it. A metal counts as bonded to O and to H within 2.65 and 2.45 Å for In, 2.35 and 2.2 Å for Al and 2.5 and 2.25 Å for Zn. A bond to O is broken or made if it passes that by 0.15 Å on both sides. Each quantity is over those cells that have it.", "film's_making": "The film is modelled by 6 cubic and periodic cells of 154 atoms, with no surface and no hydrogen of their own. They're fully oxidised (In at +3, Al at +3, Zn at +2), so no cation dopes them, and they have no carriers. A learned potential cooled each from a melt, at 30 K/ps from 1,900 to 700 K, at no pressure. Its cations began mixed at random, and cells so small can't show whether they would separate. r²SCAN relaxed the cells to zero pressure, though a cube keeps a shear stress, mostly of 1 to 2 GPa, and aged them: it put a vacancy (neutral, and +2) or a proton at each O, or a hydride beside each metal atom, relaxed, undid that and relaxed again, and kept forms that were over 0.04 eV lower with no O–O or metal–metal bond. A wider search can still find lower ones. A sputtered or ALD film isn't made so, and its structure may differ.", "known_errors": {"sites": "The following tests are of the same methods in amorphous In–Ga–Zn oxides, and not in this film. In six cells of different compositions, r²SCAN's search for the proton went on with more starts at every O and about 70% more hops, which lowered the lowest site in one, by 0.06 eV. An anneal by a learned potential, of 32 ps at up to 900 K, then led to a deeper site in two, by 0.12 and 0.18 eV (9 and 15% of the long-range barrier), or in all six, by up to 0.5, if changes that span the cell count. None of those cells was of lowered density. Some of a site's depth in a hybrid may be a gain of the film's that r²SCAN lacks. The remaining tests were of defects at single sites in such films. Forms in five compositions were relaxed again in cells eight times as large, in r²SCAN at the lower cutoff and with no new search. Some bare vacancies then gave their electrons to the band, and fell by 0.4 to 1.5 eV (30% of r²SCAN's gap or more), so the small cell can hold forms that a film wouldn't. They were all three neutral ones whose filled level lay within 0.3 eV of the conduction edge, three of 13 from there to 0.7, and seven of nine at +1 within 0.6, but none of 13 deeper forms. With electrons kept at the defect, 39 levels moved by 0.05 eV (root mean square; 4% of that gap), and 81 formation energies by 0.06, but 20 others, in which more than five atoms move over 0.5 Å, by 0.18 (15%). At the same structures, 16 r²SCAN levels differed in VASP by 0.04 eV, and 40 formation energies by 0.07 (root mean squares; 3 and 5% of the gap). From each method's conduction edge, 29 levels lay on average 0.57 eV higher in r²SCAN than in the RPA with G₀W₀'s edge, and 0.40 higher in HSE06 (19 and 14% of G₀W₀'s gap). DD-PBE0's and HISS's differed from the RPA's by 2 and 5% of it (root mean squares), though their gaps are 17% wider. Those tests were made before the hydroxyl was searched at −1. With about twice the starts its energy stayed within 0.05 eV at 17 of 24 sites, fell at six, by up to 0.3 eV (about 25% of r²SCAN's gap), and rose at one, by 0.4. A site then also starts from the whole cell's other minima, which lowered about one in eight, by a median of 0.3 eV and up to 1.2. Others may be missed by as much. In cells eight times as large, 20 forms with two electrons trapped beside one H were relaxed again too. Five of the nine whose filled level lay over r²SCAN's conduction edge or within 0.3 eV of it gave them to the band, but none of 11 deeper ones. With their electrons kept, their levels moved by 0.05 eV (root mean square; 3% of r²SCAN's gap). With the hydroxyl, 13 r²SCAN levels differed in VASP by 0.02 eV (2% of the gap), and 11 lay on average 0.57 eV over the RPA's, HSE06's 0.36 over, DD-PBE0's 0.04 under and HISS's 0.06 over (19, 12, 1 and 2% of G₀W₀'s gap). The correction for images puts its whole charge at the H, which by a model of two point charges lowers its level by about 0.02 eV.", "diffusion": "The following tests are of the same methods in amorphous In–Ga–Zn oxides, and not in this film. In six cells of different compositions, r²SCAN's search went on with more starts at every O and about 70% more hops, but within its limits on which minima it pairs. That moved the barrier by at most 0.04 eV (3%), and D at 300 °C by at most 0.4 of a decade. An anneal by a learned potential, of 32 ps at up to 900 K, then led to a deeper site in two, by 0.12 and 0.18 eV (9 and 15% of the barrier, and about a decade in D), or in all six, by up to 0.5, if changes that span the cell count. In 14 cells the lowest site and the two weightiest saddles were converged again in a cell eight times as large, in r²SCAN at the lower cutoff and with no new search. The heights of 27 saddles moved by 0.12 eV (root mean square; 9% of the mean barrier), and by up to 0.3, while 1 didn't converge. None of those cells was of lowered density. Some of a site's depth in a hybrid may be a gain of the film's that r²SCAN lacks. The remaining tests were of single hops in such films. At the full cutoff and with opposite finite differences, 12 hops' r²SCAN prefactors moved by 0.08 of a decade (root mean square; 20%), but the harmonic approximation itself wasn't tested. At the same structures, 31 r²SCAN barriers differed in VASP by 0.05 eV (root mean square; 6%). Against the RPA at the same structures, 36 barriers of defects with H were on average 12% lower in r²SCAN, and 7 to 8% in HSE06 and DD-PBE0, while HISS's scattered by 12%. For 24 of bare vacancies, the root mean square difference was 5% in HSE06 and DD-PBE0, 10% in r²SCAN and 14% in HISS."}, "lab_check": {"sites": "Nothing that this method gives for defects in this film has been checked against measurements. Against six measured amorphous oxides with Sn or Mg, HSE06's gaps were on average 31% too narrow, and HISS's and DD-PBE0's 12 and 15% off (root mean squares). What follows is of the same method in oxides of In, Ga and Zn alone. We found no measured thermodynamic level or formation energy of this defect in an amorphous film, so those and their trends with composition are unchecked. r²SCAN and HSE06 make H a shallow donor in crystalline ZnO, In₂O₃ and β-Ga₂O₃, as H or muonium is observed to be, while DD-PBE0 and HISS put its (+1/−1) level 0.3 eV under β-Ga₂O₃'s conduction edge. In dense amorphous InGaZnO₄ each method makes the lowest H⁺ stabler than the lowest H⁻ up to the conduction edge, in all eight cells, and in HSE06 no neutral atom was stable at any of 58 sites, as measured carriers and muons imply. A hydroxyl beside two trapped electrons, which was searched after that check, is stabler than the cell's lowest H⁺ at the edge in one of them in DD-PBE0 and HISS, and in none in r²SCAN or HSE06. With no bar set, H⁻'s filled level there (at the 50 or so sites where it stood out from the valence band) was on average 27% shallower in HSE06 than a measured state that grows with H but may be OH's, and 3 to 6% deeper in HISS and DD-PBE0. Five of hydrogen's harmonic wavenumbers in crystalline ZnO and In₂O₃ were 5.3% from measured ones in r²SCAN (root mean square, with the stretches' anharmonicity taken out), which just misses our bar of 5%. HSE06's gap of amorphous InGaZnO₄ is 21% under measured ones, and DD-PBE0's and HISS's are 8 to 9% over.", "diffusion": "Nothing that this method gives for defects in this film has been checked against measurements. Against six measured amorphous oxides with Sn or Mg, HSE06's gaps were on average 31% too narrow, and HISS's and DD-PBE0's 12 and 15% off (root mean squares). What follows is of the same method in oxides of In, Ga and Zn alone. For H⁺ in crystalline In₂O₃, HSE06's diffusivity at 450 °C was 6 times the measured one, within our bar of 30 times, but its activation energy was 44% (0.21 eV) too high, which misses our bar of 25%. In amorphous InGaZnO₄, HSE06's diffusivity (a geometric mean of eight cells) was off from four measured ones by a factor of 12 (from the logarithms' root mean square), within the bar of 30, being about 12 times too low at 100 °C and 19 times too high at 400. Its activation energy was 54% (0.44 eV) over the slope through those four, which misses the bar of 25%, and the other methods' were 46 to 68% over. The search was widened after the first comparison, in which HSE06 had a factor of 14 and 61%. The four are from one study, by way of a later paper's figure, of films rich in H whose ratio we took to be 1:1:1, and don't lie on one line: deuterium's slope up to 200 °C is 0.89 eV, and H's from 300 °C is 1.29. In crystalline ZnO, where we set no bar as measured slopes disagree, HSE06's diffusivity at 300 °C was about 85 times two measured ones, which traps may lower. Models of films' anneals and transistors' drift that were built on like calculations have missed their tests against measurements."}, "density_g/cm³": 5.88, "cells": 6, "the level (+1/−1) between a cell's lowest forms, with H⁻ alone at −1, from the conduction edge, in eV": {"cells": 6, "mean": {"r²SCAN": 1.06, "HSE06": 0.93, "DD-PBE0": 0.54, "HISS": 0.57, "HSE06, relaxed": 0.9}, "standard_deviation": {"r²SCAN": 0.06, "HSE06": 0.07, "DD-PBE0": 0.07, "HISS": 0.09, "HSE06, relaxed": 0.07}, "least": {"r²SCAN": 0.97, "HSE06": 0.83, "DD-PBE0": 0.44, "HISS": 0.46, "HSE06, relaxed": 0.81}, "most": {"r²SCAN": 1.12, "HSE06": 1.02, "DD-PBE0": 0.63, "HISS": 0.68, "HSE06, relaxed": 0.99}}, "the level (+1/−1) between a cell's lowest forms, with the lower of H⁻ and a hydroxyl beside two trapped electrons, from the conduction edge, in eV": {"cells": 6, "mean": {"r²SCAN": 0.77, "HSE06": 0.57, "DD-PBE0": 0.19, "HISS": 0.28, "HSE06, relaxed": 0.54}, "standard_deviation": {"r²SCAN": 0.11, "HSE06": 0.09, "DD-PBE0": 0.09, "HISS": 0.1, "HSE06, relaxed": 0.09}, "least": {"r²SCAN": 0.64, "HSE06": 0.46, "DD-PBE0": 0.09, "HISS": 0.16, "HSE06, relaxed": 0.45}, "most": {"r²SCAN": 0.93, "HSE06": 0.73, "DD-PBE0": 0.35, "HISS": 0.45, "HSE06, relaxed": 0.7}, "note": "In 3 of those cells it rests on a trap that is shallow in r²SCAN, and half or more of such forms ionised in a larger cell of an In–Ga–Zn oxide."}, "a cell's lowest formation energy at charge +1, with the Fermi level at the conduction edge, in eV": {"cells": 6, "mean": {"r²SCAN": -1.25, "HSE06": -1.12, "DD-PBE0": -0.74, "HISS": -0.82, "HSE06, relaxed": -1.1}, "standard_deviation": {"r²SCAN": 0.14, "HSE06": 0.13, "DD-PBE0": 0.13, "HISS": 0.14, "HSE06, relaxed": 0.14}, "least": {"r²SCAN": -1.39, "HSE06": -1.27, "DD-PBE0": -0.89, "HISS": -0.98, "HSE06, relaxed": -1.25}, "most": {"r²SCAN": -1.04, "HSE06": -0.95, "DD-PBE0": -0.58, "HISS": -0.64, "HSE06, relaxed": -0.94}}, "a cell's lowest formation energy at charge −1 as H⁻, with the Fermi level at the conduction edge, in eV": {"cells": 6, "mean": {"r²SCAN": 0.87, "HSE06": 0.75, "DD-PBE0": 0.34, "HISS": 0.32, "HSE06, relaxed": 0.71}, "standard_deviation": {"r²SCAN": 0.1, "HSE06": 0.09, "DD-PBE0": 0.1, "HISS": 0.15, "HSE06, relaxed": 0.09}, "least": {"r²SCAN": 0.71, "HSE06": 0.62, "DD-PBE0": 0.21, "HISS": 0.11, "HSE06, relaxed": 0.57}, "most": {"r²SCAN": 0.98, "HSE06": 0.87, "DD-PBE0": 0.46, "HISS": 0.52, "HSE06, relaxed": 0.81}}, "the long-range barrier at charge +1, in eV": {"cells": 6, "mean": {"r²SCAN": 1.33, "HSE06": 1.36, "DD-PBE0": 1.37, "HISS": 1.44, "HSE06, relaxed": 1.37}, "standard_deviation": {"r²SCAN": 0.15, "HSE06": 0.16, "DD-PBE0": 0.16, "HISS": 0.16, "HSE06, relaxed": 0.15}, "least": {"r²SCAN": 1.06, "HSE06": 1.11, "DD-PBE0": 1.11, "HISS": 1.22, "HSE06, relaxed": 1.13}, "most": {"r²SCAN": 1.47, "HSE06": 1.55, "DD-PBE0": 1.59, "HISS": 1.66, "HSE06, relaxed": 1.56}}, "D's activation energy from 100 to 400 °C, in eV": {"cells": 6, "mean": {"r²SCAN": 1.26, "HSE06": 1.26, "DD-PBE0": 1.27, "HISS": 1.35, "HSE06, relaxed": 1.27}, "standard_deviation": {"r²SCAN": 0.11, "HSE06": 0.16, "DD-PBE0": 0.18, "HISS": 0.18, "HSE06, relaxed": 0.16}, "least": {"r²SCAN": 1.08, "HSE06": 1.0, "DD-PBE0": 0.98, "HISS": 1.1, "HSE06, relaxed": 1.01}, "most": {"r²SCAN": 1.38, "HSE06": 1.44, "DD-PBE0": 1.46, "HISS": 1.61, "HSE06, relaxed": 1.43}}, "the formation energy at charge +1 at the top of the lowest way of hops across a cell, with the Fermi level at the conduction edge, in eV": {"cells": 6, "mean": {"r²SCAN": 0.08, "HSE06": 0.23, "DD-PBE0": 0.62, "HISS": 0.63, "HSE06, relaxed": 0.27}, "standard_deviation": {"r²SCAN": 0.03, "HSE06": 0.04, "DD-PBE0": 0.07, "HISS": 0.07, "HSE06, relaxed": 0.06}, "least": {"r²SCAN": 0.03, "HSE06": 0.16, "DD-PBE0": 0.53, "HISS": 0.53, "HSE06, relaxed": 0.19}, "most": {"r²SCAN": 0.13, "HSE06": 0.28, "DD-PBE0": 0.7, "HISS": 0.69, "HSE06, relaxed": 0.36}}, "log10 of D, in cm²/s, at 100 °C": {"cells": 6, "mean": {"r²SCAN": -18.5, "HSE06": -18.5, "DD-PBE0": -18.6, "HISS": -19.4, "HSE06, relaxed": -18.6}, "standard_deviation": {"r²SCAN": 1.6, "HSE06": 1.9, "DD-PBE0": 2.0, "HISS": 2.0, "HSE06, relaxed": 1.9}}, "log10 of D, in cm²/s, at 200 °C": {"cells": 6, "mean": {"r²SCAN": -15.0, "HSE06": -14.9, "DD-PBE0": -15.0, "HISS": -15.5, "HSE06, relaxed": -15.0}, "standard_deviation": {"r²SCAN": 1.3, "HSE06": 1.5, "DD-PBE0": 1.5, "HISS": 1.5, "HSE06, relaxed": 1.5}}, "log10 of D, in cm²/s, at 300 °C": {"cells": 6, "mean": {"r²SCAN": -12.6, "HSE06": -12.6, "DD-PBE0": -12.6, "HISS": -13.0, "HSE06, relaxed": -12.6}, "standard_deviation": {"r²SCAN": 1.1, "HSE06": 1.2, "DD-PBE0": 1.2, "HISS": 1.2, "HSE06, relaxed": 1.2}}, "log10 of D, in cm²/s, at 400 °C": {"cells": 6, "mean": {"r²SCAN": -11.0, "HSE06": -10.9, "DD-PBE0": -11.0, "HISS": -11.3, "HSE06, relaxed": -11.0}, "standard_deviation": {"r²SCAN": 1.0, "HSE06": 1.0, "DD-PBE0": 1.0, "HISS": 0.9, "HSE06, relaxed": 1.0}}, "log10 of D at the edge, in cm²/s, at 100 °C": {"cells": 6, "mean": {"r²SCAN": -18.5, "HSE06": -18.5, "DD-PBE0": -18.6, "HISS": -19.4, "HSE06, relaxed": -18.6}, "standard_deviation": {"r²SCAN": 1.6, "HSE06": 1.9, "DD-PBE0": 2.0, "HISS": 2.0, "HSE06, relaxed": 1.9}}, "log10 of D at the edge, in cm²/s, at 200 °C": {"cells": 6, "mean": {"r²SCAN": -15.0, "HSE06": -14.9, "DD-PBE0": -15.0, "HISS": -15.5, "HSE06, relaxed": -15.0}, "standard_deviation": {"r²SCAN": 1.3, "HSE06": 1.5, "DD-PBE0": 1.5, "HISS": 1.5, "HSE06, relaxed": 1.5}}, "log10 of D at the edge, in cm²/s, at 300 °C": {"cells": 6, "mean": {"r²SCAN": -12.6, "HSE06": -12.6, "DD-PBE0": -12.6, "HISS": -13.0, "HSE06, relaxed": -12.6}, "standard_deviation": {"r²SCAN": 1.1, "HSE06": 1.2, "DD-PBE0": 1.2, "HISS": 1.2, "HSE06, relaxed": 1.2}}, "log10 of D at the edge, in cm²/s, at 400 °C": {"cells": 6, "mean": {"r²SCAN": -11.0, "HSE06": -10.9, "DD-PBE0": -11.0, "HISS": -11.3, "HSE06, relaxed": -11.0}, "standard_deviation": {"r²SCAN": 1.0, "HSE06": 1.0, "DD-PBE0": 1.0, "HISS": 0.9, "HSE06, relaxed": 1.0}}, "r²SCAN's_energy_at_charge_+1,_over_its_cell's_mean,_by_the_metals_about_the_O_eV": {"InZn2": "-0.44, with a standard deviation of 0.16 over the 8 of 8 such O that have a value", "In2Zn": "-0.39, with a standard deviation of 0.27 over the 39 of 39 such O that have a value", "InZn3": "-0.22, with a standard deviation of 0.30 over the 21 of 21 such O that have a value", "In3": "-0.21, with a standard deviation of 0.25 over the 38 of 38 such O that have a value", "InAlZn": "-0.04, with a standard deviation of 0.32 over the 38 of 38 such O that have a value", "In3Zn": "-0.03, with a standard deviation of 0.31 over the 84 of 86 such O that have a value", "In4": "-0.02, with a standard deviation of 0.30 over the 22 of 22 such O that have a value", "In2Zn2": "-0.01, with a standard deviation of 0.30 over the 73 of 73 such O that have a value", "In2Al": "0.14, with a standard deviation of 0.31 over the 41 of 42 such O that have a value", "InAlZn2": "0.16, with a standard deviation of 0.38 over the 29 of 30 such O that have a value", "In2AlZn": "0.26, with a standard deviation of 0.37 over the 46 of 48 such O that have a value", "InAl2": "0.26, with a standard deviation of 0.40 over the 13 of 17 such O that have a value", "In3Al": "0.31, with a standard deviation of 0.37 over the 26 of 27 such O that have a value", "Al2Zn": "0.54, with a standard deviation of 0.46 over the 8 of 10 such O that have a value"}}